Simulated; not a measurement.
{"formula": "CaS", "space_group": "Fm-3m", "property": "point defect", "of": {"defect": "Cl on S's site"}, "method": {"name": "HSE06 supercell at one k-point, with the atoms held where r²SCAN left them after a search in PBEsol, and corrected for its size", "program": "VASP 6.6.1, with our DFT code for the band gap and the permittivities, and pydefect 0.10.1 for the correction", "known_error": "Twenty donors' levels were 0.13 eV from measured ones on average, but the eight deeper than 0.1 eV were 0.3 off and the worst 1.2."}, "notes": ["Charges from +1 to −1 were calculated, in a supercell of 54 atoms whose images lie 12.1 Å apart. There, at one mean-value k-point, away from Γ, VASP relaxed nine defect structures with PBEsol, and then, with r²SCAN, the best at each charge that the defect held. A relaxation stops, often at its first step in the second functional, once it is predicted to gain under 4 meV more in the first or 8 meV in the second, and that gain is counted. One that runs out of steps may have up to 50 meV left. The size correction (after Kumagai and Oba) uses a static permittivity of 10.8.", "Only the nearest neighbours are listed, so longer bonds may be left out.", "The remaining notes are on the crystal's structure and ground state.", "The gap in r²SCAN is typically 20 to 30% too narrow, by our tests."], "caution": "Some of these results are doubtful; see the notes after them.", "values": {"host_band_gap_eV": 3.42, "stable_charges": [1, 0], "transition_levels": [{"charges": "+1/0", "above_valence_band_eV": 3.37, "below_conduction_band_eV": 0.05, "kind": "shallow donor"}]}, "structure": {"cell": {"a": 5.696}, "sites": [["Ca", "4a", 0, 0, 0], ["S", "4b", 0.5, 0.5, 0.5]], "relaxed_in": "r²SCAN", "starting_structure": "a measured one from the Crystallography Open Database"}, "ground_state": {"method": "r²SCAN", "program": "our DFT code", "energy_above_hull_meV_per_atom": 0, "magnetic_order": "none"}, "notes_on_the_results": {"notes": ["VASP then ran HSE06 on two of the defect's structures and on the perfect cell, with the atoms held. Those are the states that were stable in r²SCAN or might become so, and the hybrid hasn't tested any other charge. The valence-band top is the perfect cell's highest level, moved by r²SCAN's step from its k-point to the true top, and the gap of 3.4 eV is HSE06's by our DFT code.", "As the Fermi level rises through the gap, the defect's charge goes from +1 to 0. (+1/0) is shallow: no deeper state of its electron was found, and a hydrogen-like model with a calculated band mass of 0.42 free-electron masses binds it by roughly 0.05 eV. No negative state was found to be stable in the gap.", "Counting from the valence-band top, the study from r²SCAN's energies, in the same gap, has (+1/0) shallow, about 0.05 eV from the conduction-band bottom by a hydrogen-like model.", "At a charge of +1, it has 6 Ca at 2.96 Å, where S had 6 Ca at 2.85 Å.", "In HSE06 some of the charge is in a band at a charge of 0, so that state is left out.", "At a charge of −1 the extra electrons spread widely from each of the search's usual starting structures that settled in PBEsol, whose conduction band lies too low. So three distorted starting structures were relaxed again at a k-point where that band lies 0.29 eV higher. None gave a settled structure with those electrons localised in the gap. A DX centre isn't ruled out.", "These further numbers aren't settled. A state at a charge of 0 isn't counted, since some of the charge is in a band. If it is counted, then by HSE06's own states, at +1 and 0, (+1/0) lies 0.18 eV inside the conduction band. The energy of so spread an electron depends on the cell. At its one k-point, the perfect crystal's lowest empty level lies 0.47 eV above the conduction-band bottom, and the electron gains up to 0.10 eV by exchange with itself.", "A shallow level's depth isn't the hybrid's own, since the model takes its mass and permittivity from the study in r²SCAN. HSE06 often makes so wide a gap too narrow, by a few tenths of an eV or, in the widest, by over 2 eV, so levels may lie further from one edge or both than is given, and one just inside the true gap may be missed."]}, "run_times": {"this_property": ["Our DFT code, r²SCAN single point (2 atoms, 6×6×6 k-mesh): 4 s on 4 vCPUs (AMD EPYC).", "Our DFT code, HSE06 single point (2 atoms, 6×6×6 k-mesh): 4 s on 16 vCPUs (AMD EPYC).", "Our DFT code, r²SCAN single point with band energies (2 atoms, 7×7×7 k-mesh, bands at 4 k-points): 4 s on 4 vCPUs (AMD EPYC).", "Our DFT code, r²SCAN DFPT Γ-point phonons, permittivity and Born charges with their ground state (2 atoms, 6×6×6 k-mesh, further k-points of its own for the field's response): 8 s on 4 vCPUs (AMD EPYC).", "pydefect, finite-size charge corrections, 9 runs: 2 to 3 s each on 4 vCPUs, summing to 19 s.", "Its runs, timed or not, include those on the perfect crystal, and the semilocal search for the defect's structures."]}}